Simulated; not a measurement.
{"formula": "KPaTeO6", "space_group": "P-31c", "property": "relaxed structure and formation energy", "method": {"name": "r²SCAN", "program": "dft", "known_error": "On compounds of Pa to Cm in our tests, with or without rVV10, it missed over 50 measured formation enthalpies by 0.07 to 0.08 eV per atom and 147 volumes by 2.2% on average. Its competing phases and elements may have used any of our builds. Put on one zero, their energies agreed within 0.13 meV per atom in nine of ten, but about one magnetic run in fifty ended in another state."}, "notes": ["A learned potential took the relaxation's first steps, and DFT finished it. No distortion of lower symmetry was looked for, except any that an order of spins or orbitals brings, so the crystal may be unstable against one.", "The values with spin–orbit coupling rest on a further run, with no atom moved. All the others leave it out. With Pa to Cm we haven't tested the coupling's effect on the formation energy against measurement, and it can differ much between functionals and between programs.", "The hull is built from a list of measured and predicted phases of these elements, in the same method. Most of those were relaxed by a learned potential and then loosely by DFT, which in a few left the potential's cell as it was.", "In our tests the cohesive energies of Th to Cm missed by up to 1 eV per atom.", "The formation energy is relative to bcc K, tetragonal Pa, trigonal Te and O₂ molecules.", "Our list of phases has no other structure of this formula, so none was compared.", "Few compounds of Pa have been made, so a missing competing phase is likelier than usual.", "Protactinium has no stable isotope, so this crystal is radioactive.", "Where empty 5f levels set the gap, that in r²SCAN can be far narrower than a hybrid functional's, and we haven't tested it against measurement.", "With spin–orbit coupling a gap in r²SCAN is usually too narrow, so it needn't be nearer the real one than the gap without."], "structure": {"cell": {"a": 5.64, "c": 11.308}, "sites": [["K", "2b", 0, 0, 0], ["Pa", "2c", "1/3", "2/3", 0.25], ["Te", "2d", "2/3", "1/3", 0.25], ["O", "12i", 0.0348, 0.3985, 0.6545]], "relaxed_in": "r²SCAN", "before_relaxation": {"source": "a calculated one from the Alexandria database", "space_group": "P-31c", "cell": {"a": 5.685, "c": 11.602}, "sites": [["K", "2b", 0, 0, 0], ["Pa", "2c", "1/3", "2/3", 0.25], ["Te", "2d", "2/3", "1/3", 0.25], ["O", "12i", 0.0325, 0.3979, 0.6556]]}}, "values": {"formation_energy_eV_per_atom": -2.268, "energy_above_hull_meV_per_atom": 79, "cohesive_energy_eV_per_atom": 5.22, "band_gap_eV": 3.4, "gap_is_direct": true, "least_direct_gap_eV": 3.4, "density_g_per_cm3": 5.26, "volume_Å3_per_atom": 17.3, "magnetic_order": "none", "formation_energy_with_spin_orbit_eV_per_atom": -2.272, "band_gap_with_spin_orbit_eV": 3.17, "least_direct_gap_with_spin_orbit_eV": 3.21, "dimensions_of_bonding": 3, "is_polar": false, "nearest_neighbours_Å": {"Te–O": 1.93, "Pa–O": 2.2, "K–O": 2.77}, "neighbours": {"K": "6 O at 2.77 Å [KO₆ octahedron, angles 85 to 95°]", "Pa": "6 O at 2.20 Å", "Te": "6 O at 1.93 Å [TeO₆ octahedron, angles 82 to 95°]", "O": "1 Te at 1.93 Å, 1 Pa at 2.20 Å and 1 K at 2.77 Å"}, "lowest_mixture_of_other_formulas": [{"formula": "K2PaTe3O12", "space_group": "P2_1/m", "share_of_atoms": 0.667, "formation_energy_eV_per_atom": -1.823, "structure_is_by_analogy": true}, {"formula": "K2Pa4O11", "space_group": "R-3c", "share_of_atoms": 0.315, "formation_energy_eV_per_atom": -3.594, "structure_is_by_analogy": true}, {"formula": "O2", "space_group": "C2/m", "share_of_atoms": 0.018, "formation_energy_eV_per_atom": -0.028, "structure_is_from": "the Materials Project"}], "energy_above_that_mixture_meV_per_atom": 79}, "notes_on_the_results": {"notes": ["Through its 6 O, Pa shares edges with 3 Te. Through its 6 O, Te shares edges with 3 Pa. That count leaves out K.", "No moments survive from a start with parallel spins.", "The band gap is direct, at Γ."]}, "run_times": {"relaxation_and_ground_state": ["The learned potential PET-MAD, first guess at the structure, which DFT may not use (18 atoms): 12 s on 4 vCPUs (AMD EPYC).", "r²SCAN single point, 3 runs (18 atoms): from 15 s (32 k-points) to 36 s (150 k-points) on 4 vCPUs (Intel Xeon), summing to 80 s.", "r²SCAN relaxation (18 atoms, 32 k-points, 7 steps): 37 s on 4 vCPUs (Intel Xeon).", "r²SCAN single point with band energies, 2 runs (18 atoms, 32 k-points): 14 s (bands at 3 k-points) and 36 s (bands at 35 k-points) on 4 vCPUs (Intel Xeon).", "r²SCAN+SOC single point with band energies, 2 runs (18 atoms, 32 k-points): 15 s (bands at 9 k-points) and 18 s (with a search for the band edges over many further k-points) on 16 vCPUs (Intel Xeon).", "Together these used 21 vCPU-minutes."]}}